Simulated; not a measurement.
{"series": "Core levels of the products of the adsorption of C2H4 on H-ended (100) faces", "what_changes": "the semiconductor", "about": "These values are gathered from the members' own records, and the series may have further members that aren't given here. A pair of members is compared in the methods that have both. The methods disagree on it if two put it in opposite orders, each by more than any stated margin, and it's otherwise too close to tell if one is within that margin. Signs are counted likewise. A percentage is null where the mean size is within the margin. Agreement between methods doesn't show that they're right.", "quantities": [{"quantity": "C 1s binding energy from the clean face's vacuum level, in eV", "methods_and_checks": ["Plane-wave PAW DFT in VASP 6.6.1, as the difference of total energies with and without a core hole, corrected on a surface for the hole's periodic images. Each functional takes the same structure, which r²SCAN+rVV10 in our DFT code relaxed, mostly from a learned potential's proposal. Each element's binding energies are tied to one measured line, so the functionals' agreement on their size shows little, and it's their changes between members that test them. The runs have a frozen core, and on our test molecules r²SCAN's 2p shifts of Al, Si, P and S were on average 6 to 7% larger than all-electron PySCF's, by up to 0.6 eV, and some metals' were off by as large a share or more. A small shift whose initial- and final-state parts nearly cancel can be off by a larger one. A member with unlike atoms of an element gives the sort that its note names. Unless the quantity names an element, that atom can be of another element from one member to the next, as the one that binds comes first. Outside metals each face has its own zero, its vacuum level, so a change of binding energy between faces includes that of their potentials, and spectra wouldn't show it as it stands. Members can differ in their site and coverage, and their own records have the known errors."], "members": [{"member": "Si(100)-(2×1), with one H on each dimer atom", "note": "1s of C in C2H5, bonded to 2 H and C, and to Si of the surface", "r²SCAN": 288.77, "HSE06": 288.78, "PBEsol": 288.83}, {"member": "Si₀.₅Ge₀.₅(100)-(2×1), with one H on each dimer atom", "note": "1s of C in C2H5, bonded to 2 H and C, and to Si of the surface", "r²SCAN": 288.77, "HSE06": 288.79, "PBEsol": 288.83}], "agreement": {"margin": 0.1, "all methods": {"on_each_member's_sign": {"agree": 2, "disagree": 0}, "on_each_pair's_order": {"agree": 0, "disagree": 0, "too_close_to_tell": 1}}, "HSE06 against r²SCAN": {"on_each_member's_sign": {"agree": 2, "disagree": 0}, "on_each_pair's_order": {"agree": 0, "disagree": 0, "too_close_to_tell": 1}, "mean_difference": 0.015, "mean_absolute_difference_as_percent_of_the_mean_size": 0.0, "mean_absolute_difference_in_changes_between_members_as_percent_of_their_mean_size": null}, "PBEsol against r²SCAN": {"on_each_member's_sign": {"agree": 2, "disagree": 0}, "on_each_pair's_order": {"agree": 0, "disagree": 0, "too_close_to_tell": 1}, "mean_difference": 0.06, "mean_absolute_difference_as_percent_of_the_mean_size": 0.0, "mean_absolute_difference_in_changes_between_members_as_percent_of_their_mean_size": null}}}, {"quantity": "shift from free C2H4's C bonded to 2 H and C, in eV", "methods_and_checks": ["Plane-wave PAW DFT in VASP 6.6.1, as the difference of total energies with and without a core hole, corrected on a surface for the hole's periodic images. Each functional takes the same structure, which r²SCAN+rVV10 in our DFT code relaxed, mostly from a learned potential's proposal. Each element's binding energies are tied to one measured line, so the functionals' agreement on their size shows little, and it's their changes between members that test them. The runs have a frozen core, and on our test molecules r²SCAN's 2p shifts of Al, Si, P and S were on average 6 to 7% larger than all-electron PySCF's, by up to 0.6 eV, and some metals' were off by as large a share or more. A small shift whose initial- and final-state parts nearly cancel can be off by a larger one. A member with unlike atoms of an element gives the sort that its note names. Unless the quantity names an element, that atom can be of another element from one member to the next, as the one that binds comes first. Outside metals each face has its own zero, its vacuum level, so a change of binding energy between faces includes that of their potentials, and spectra wouldn't show it as it stands. Members can differ in their site and coverage, and their own records have the known errors."], "members": [{"member": "Si(100)-(2×1), with one H on each dimer atom", "note": "1s of C in C2H5, bonded to 2 H and C, and to Si of the surface; counted from free C2H4's C bonded to 2 H and C", "r²SCAN": -2.06, "HSE06": -2.07, "PBEsol": -2.1}, {"member": "Si₀.₅Ge₀.₅(100)-(2×1), with one H on each dimer atom", "note": "1s of C in C2H5, bonded to 2 H and C, and to Si of the surface; counted from free C2H4's C bonded to 2 H and C", "r²SCAN": -2.06, "HSE06": -2.06, "PBEsol": -2.1}], "agreement": {"margin": 0.1, "all methods": {"on_each_member's_sign": {"agree": 2, "disagree": 0}, "on_each_pair's_order": {"agree": 0, "disagree": 0, "too_close_to_tell": 1}}, "HSE06 against r²SCAN": {"on_each_member's_sign": {"agree": 2, "disagree": 0}, "on_each_pair's_order": {"agree": 0, "disagree": 0, "too_close_to_tell": 1}, "mean_difference": -0.005, "mean_absolute_difference_as_percent_of_the_mean_size": 0.2, "mean_absolute_difference_in_changes_between_members_as_percent_of_their_mean_size": null}, "PBEsol against r²SCAN": {"on_each_member's_sign": {"agree": 2, "disagree": 0}, "on_each_pair's_order": {"agree": 0, "disagree": 0, "too_close_to_tell": 1}, "mean_difference": -0.04, "mean_absolute_difference_as_percent_of_the_mean_size": 1.9, "mean_absolute_difference_in_changes_between_members_as_percent_of_their_mean_size": null}}}, {"quantity": "shift from the substrate's own line, of a surface atom that the species has changed, in eV", "methods_and_checks": ["Plane-wave PAW DFT in VASP 6.6.1, as the difference of total energies with and without a core hole, corrected on a surface for the hole's periodic images. Each functional takes the same structure, which r²SCAN+rVV10 in our DFT code relaxed, mostly from a learned potential's proposal. Each element's binding energies are tied to one measured line, so the functionals' agreement on their size shows little, and it's their changes between members that test them. The runs have a frozen core, and on our test molecules r²SCAN's 2p shifts of Al, Si, P and S were on average 6 to 7% larger than all-electron PySCF's, by up to 0.6 eV, and some metals' were off by as large a share or more. A small shift whose initial- and final-state parts nearly cancel can be off by a larger one. A member with unlike atoms of an element gives the sort that its note names. Unless the quantity names an element, that atom can be of another element from one member to the next, as the one that binds comes first. Outside metals each face has its own zero, its vacuum level, so a change of binding energy between faces includes that of their potentials, and spectra wouldn't show it as it stands. Members can differ in their site and coverage, and their own records have the known errors."], "members": [{"member": "Si(100)-(2×1), with one H on each dimer atom", "note": "2p3/2 of surface Si bonded to 3 Si, and to C of the species", "r²SCAN": 0.19, "HSE06": 0.19, "PBEsol": 0.17}, {"member": "Si₀.₅Ge₀.₅(100)-(2×1), with one H on each dimer atom", "note": "2p3/2 of surface Si bonded to Si and 2 Ge, and to C of the species", "r²SCAN": 0.17, "HSE06": 0.17, "PBEsol": 0.14}], "agreement": {"margin": 0.1, "all methods": {"on_each_member's_sign": {"agree": 2, "disagree": 0}, "on_each_pair's_order": {"agree": 0, "disagree": 0, "too_close_to_tell": 1}}, "HSE06 against r²SCAN": {"on_each_member's_sign": {"agree": 2, "disagree": 0}, "on_each_pair's_order": {"agree": 0, "disagree": 0, "too_close_to_tell": 1}, "mean_difference": 0.0, "mean_absolute_difference_as_percent_of_the_mean_size": 0.0, "mean_absolute_difference_in_changes_between_members_as_percent_of_their_mean_size": null}, "PBEsol against r²SCAN": {"on_each_member's_sign": {"agree": 2, "disagree": 0}, "on_each_pair's_order": {"agree": 0, "disagree": 0, "too_close_to_tell": 1}, "mean_difference": -0.025, "mean_absolute_difference_as_percent_of_the_mean_size": 13.9, "mean_absolute_difference_in_changes_between_members_as_percent_of_their_mean_size": null}}}]}